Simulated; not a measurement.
{"subject": "InAs with Si on 3.7% of the In sites (6.6×10²⁰ cm⁻³)", "series": ["Dopants on 3.7% of the In sites of InAs (6.6×10²⁰ cm⁻³)", "Si on In in InAs"], "host": {"name": "InAs", "space_group": "F-43m", "conventional_vectors_ang": {"a": [6.082, 0.0, 0.0], "b": [0.0, 6.082, 0.0], "c": [0.0, 0.0, 6.082]}, "about": "Its lattice was relaxed beforehand in our DFT code, with r²SCAN+rVV10.", "conduction_edge_at": "Γ", "valence_edge_at": "Γ"}, "cell": {"about": "One neutral dopant in a periodic cell with the undoped lattice, so the dopants form an ordered array, all of them substitutional, with no pairs, clusters or compensating defects. It doesn't show whether so much can be dissolved, or how much of it would be active in a real sample. In particular, one neutral dopant can't form a negative DX centre by taking another's electron.", "formula": "In26As27Si", "nearest_dopants_apart_ang": 12.9, "vectors_ang": [[0.0, 9.123, 9.123], [9.123, 0.0, 9.123], [9.123, 9.123, 0.0]]}, "structure": {"method": "r²SCAN in VASP 6.6.1 (our patched build), on a k-mesh of 3×3×3, through Γ, with our own optimiser. PBEsol first relaxed 6 starts with no symmetry in a cell of 64 atoms: the dopant on its site, with its neighbours moved out or in, with a bond broken in either of two ways, and shaken. r²SCAN then relaxed the lowest few there, each with the symmetry that it nearly had, and the best once more with no symmetry and a bond stretched. The lowest, and up to three others that might be lower at this concentration, were then relaxed in this cell. A form with less symmetry is taken only if it's lower by about 0.03 eV. In r²SCAN, a dopant whose valence differs from the replaced atom's began with a moment, and unless one is given lost it, or was lower without it. A hybrid's own relaxation, which wasn't run, might trap a carrier that this leaves free.", "site": "In site, beside 4 As", "point_group": "-43m", "keeps_the_site's_symmetry": true, "dopant's_move_ang": 0.0, "bonds_ang": ["As 2.430", "As 2.430", "As 2.430", "As 2.430"], "the_replaced_atom's_bonds_ang": ["As 2.634", "As 2.634", "As 2.634", "As 2.634"], "atoms_near_the_dopant_ang": ["Si 0.000 0.000 0.000", "As 1.403 -1.403 -1.403", "As -1.403 1.403 -1.403", "As -1.403 -1.403 1.403", "As 1.403 1.403 1.403"]}, "lattice_strain": {"method": "r²SCAN in VASP 6.6.1 (our patched build): the doped cell's stress, less the undoped cell's and corrected for the plane waves' cutoff and the forces left on its atoms, over the host's stiffness. This is the strain that would free the cell, to first order, averaged over the dopant's orientations. It includes the free carriers' own effect. The bands below are at the undoped lattice, and the gap's further change is the undoped host's under this strain, in r²SCAN.", "known_error": "Against measured lattices, for 17 dopants in Si, Ge, diamond, GaAs, GaSb and two oxides, the median error in the strain over the dopants' density was 0.25 Å³, or 9%, with every sign right, which passed our check. In those oxides, Nb's in SrTiO₃ was 1% too large, and Sn's in In₂O₃ 37% too small. It has no layered host. ", "mean_linear_strain_percent": -0.162, "linear_strain_over_the_dopants'_density_ang3": -2.47, "gap's_further_change_eV": 0.027}, "bands": {"method": "Each method is a self-consistent run in VASP 6.6.1 (our patched build) on the structure above, with a Gaussian smearing of 0.08 eV and no spin–orbit coupling. Our own script unfolds its orbitals by projecting them on the host's Bloch states. A doped cell's band edge is where most of the weight of the host's edge state has gone, so the dopant's own states may lie in the gap beyond it. Where the dopant splits degenerate states, an edge or valley is the mean of those that fold onto one k-point of the cell. Changes are from the same cell with no dopant, and an edge's own shift is against the mean potential at the cores of the host's atoms beyond the dopant's neighbours. A share on an atom is that of the weight within all the atoms' spheres. Carriers count as free where over half of their orbital (or 35%, if that gives a whole number of them) lies on the host's few states nearest the edge, or nearly all on its nearest dozen, and the edge itself holds some. Two filled orbitals that share one such state evenly count as one. The plane waves reach 330 eV, with the PAW files As_GW, In_d_GW and Si_GW. The undoped host's Fermi surface for that many carriers comes from fine k-meshes of its primitive cell, in the same method, at 0 K, and gives the rigid bands' values. The unfolded band's shift and slope at 4 pairs of k-points then give the values with the dopant, and those with the same carriers in a uniform background in its place. Those points lie away from the array's Bragg planes, on HSE06's surface for the nearest of 0.5, 1, 2 or 3 carriers in the cell. An ordered array also slows an orbital just by mixing in the host's states that it folds nearby, as a random alloy wouldn't. So the slope is divided by that which the same mixture of up to 14 of the nearest would have in the rigid bands. The Fermi level and the edges keep the array's repulsion between those states, except among nearly level ones, whose mean is taken. The optical mass is ne²/ε₀ωp², with ωp unscreened, so a measured plasma edge lies lower by about √ε∞. It has no enhancement by phonons. None of these functionals has the carriers' dynamical screening, which narrows a real doped crystal's gap, and only the hybrid has part of their exchange. The absorption edge is the lowest vertical transition that the carriers don't block, whether or not it's allowed, with no excitons or band tails. The band that holds no carriers is taken to shift as its edge does. The array folds host states near the conduction edge onto each other, and the dopant's self-consistent potential mixes them. The scattering potential is the root-mean-square matrix element between those that first become nearly level, about 1.21 eV from the edge and 0.60 Å⁻¹ apart, times the cell's volume. Where a second band is nearly level at the same wavevector, the mean includes the element with it too, which may be zero by symmetry. In the Born approximation the rate of scattering between them goes as its square. It isn't a mobility, and says nothing of scattering between other states. It's left out where the dopant mixes them strongly with further levels.", "known_error": "The masses missed our check against measured plasma energies: for 10 pairs of host and dopant, HSE06's median error was 32%, and the meta-GGAs' 19 to 34%. In HSE06, Mo in In₂O₃ got no mass, and counts as a miss. P in Ge was within 1%, Sn in In₂O₃ about 10% too light, C in GaAs 45% too heavy, and Nb in SrTiO₃ 65% too light. Two labs' masses for Al in ZnO themselves differ by a factor of 1.8. The rise of the absorption edge, or of the Fermi level over the valence edge, missed our check: for 10 donors in oxides and GaN, HSE06's was always above the measured one, by a median of 0.24 eV, or 82%, and the meta-GGAs' by 0.23 to 0.29 eV. It had the right order in 39 of the 41 pairs of one lab's samples that differ by over 0.05 eV. The gap's narrowing by carriers missed our check: for Si in β-Ga₂O₃ and Zn in GaAs, HSE06 gave only about 12% of that inferred from measurements, and the meta-GGAs about 5%. In our tests on F in ZnO and Al in Si, a cutoff of 620 eV with finer grids moved the meta-GGAs' change of gap, Fermi level and mass by at most 1%. For Al in 54 atoms of Si, a finer k-mesh moved HSE06's by 3%, 1% and under 1%. The array's shape matters. For 147 dopants in two shapes of cell, scaled to one concentration, r²SCAN's change of gap differed by a median of 0.012 eV (28% of it), and for one in ten by over 0.04 eV, or more than its own size. Between two shapes of cell, for 120 donors and acceptors in r²SCAN, the dopant's effect on the Fermi level differed by a median of 0.006 eV (2% of its depth), and for one in ten by over 0.04 eV (9%). Its effect on the mass differed by under 4% of the mass for nine in ten. ", "HSE06, a screened hybrid": {"k_mesh": "2×2×2, through Γ", "spin": "It was run without spin.", "outcome": "Each dopant gives 1 free electron to the host's conduction band, or 6.6×10²⁰ cm⁻³.", "undoped_gap_eV": 0.394, "gap_change_eV": -0.159, "conduction_edge": {"shift_eV": -0.216, "weight_kept_percent": 91, "on_the_dopant_percent": 3.9, "split_between": [{"shift_eV": -0.216, "weight_percent": 90}, {"shift_eV": 0.859, "weight_percent": 8}]}, "valence_edge": {"shift_eV": -0.058, "weight_kept_percent": 96, "on_the_dopant_percent": 0.3}, "free_electrons": {"with_the_dopant": {"fermi_level_above_the_conduction_edge_eV": 1.434, "fermi_level_above_the_valence_edge_eV": 1.67, "absorption_edge's_rise_eV": 1.366, "optical_mass_in_electron_masses": 0.244, "unscreened_plasma_energy_eV": 1.93}, "undoped_in_a_uniform_background": {"gap_change_eV": -0.038, "fermi_level_above_the_conduction_edge_eV": 1.402, "absorption_edge's_rise_eV": 1.455, "optical_mass_in_electron_masses": 0.23, "unscreened_plasma_energy_eV": 1.99}, "undoped_with_rigid_bands": {"fermi_level_above_the_conduction_edge_eV": 1.391, "absorption_edge's_rise_eV": 1.482, "optical_mass_in_electron_masses": 0.232, "unscreened_plasma_energy_eV": 1.98, "states_at_the_fermi_level_per_eV_cm3": 3.3e+21}}, "band_at_the_fermi_surface": {"slope_over_the_undoped_band's": 0.95, "at_each_pair_of_k_points": [0.94, 0.93, 0.94, 0.98], "with_only_the_seven_nearest_put_down_to_the_array": 0.93, "with_the_array's_own_slowing": 0.82, "weight_kept_percent": 76, "on_the_dopant_percent": 4.4, "mostly_in_its_shell": "s", "on_the_replaced_atom_when_undoped_percent": 2.2}, "scattering_potential_for_electrons_eV_ang3": 260.0, "notes": ["The dopant's effect on the Fermi level's depth is uncertain, as another method's note shows."]}, "r²SCAN, a meta-GGA": {"k_mesh": "6×6×6, through Γ", "spin": "It was run without spin.", "outcome": "Each dopant gives 1 free electron to the host's conduction band, or 6.6×10²⁰ cm⁻³.", "gap_change_eV": -0.109, "conduction_edge": {"shift_eV": -0.165, "weight_kept_percent": 92, "on_the_dopant_percent": 3.5, "split_between": [{"shift_eV": -0.165, "weight_percent": 91}, {"shift_eV": 0.858, "weight_percent": 7}]}, "valence_edge": {"shift_eV": -0.056, "weight_kept_percent": 96, "on_the_dopant_percent": 0.2}, "free_electrons": {"with_the_dopant": {"fermi_level_above_the_conduction_edge_eV": 1.383, "fermi_level_above_the_valence_edge_eV": 1.402, "absorption_edge's_rise_eV": 1.357, "optical_mass_in_electron_masses": 0.258, "unscreened_plasma_energy_eV": 1.88}, "undoped_in_a_uniform_background": {"gap_change_eV": -0.009, "fermi_level_above_the_conduction_edge_eV": 1.343, "absorption_edge's_rise_eV": 1.417, "optical_mass_in_electron_masses": 0.237, "unscreened_plasma_energy_eV": 1.96}, "undoped_with_rigid_bands": {"fermi_level_above_the_conduction_edge_eV": 1.344, "absorption_edge's_rise_eV": 1.428, "optical_mass_in_electron_masses": 0.237, "unscreened_plasma_energy_eV": 1.96, "states_at_the_fermi_level_per_eV_cm3": 3.5e+21}, "rigid_bands'_change_with_spin_orbit_coupling": {"fermi_level's_depth_eV": -0.002, "optical_mass_percent": 0}}, "band_at_the_fermi_surface": {"slope_over_the_undoped_band's": 0.92, "at_each_pair_of_k_points": [0.92, 0.92, 0.92], "with_only_the_seven_nearest_put_down_to_the_array": 0.9, "with_the_array's_own_slowing": 0.8, "weight_kept_percent": 81, "on_the_dopant_percent": 3.2, "mostly_in_its_shell": "s", "on_the_replaced_atom_when_undoped_percent": 2.5}, "scattering_potential_for_electrons_eV_ang3": 230.0, "notes": ["At some of the sampled k-points the unfolded band isn't well defined, and the values rest on the others.", "The dopant's effect on the Fermi level's depth is uncertain. Against the uniform background it's +0.04 eV by the sampled k-points, but -0.10 eV by the two cells' own k-meshes, of a depth of 1.38 eV."]}, "TASK, a meta-GGA made for band gaps": {"k_mesh": "6×6×6, through Γ", "spin": "It was run without spin.", "outcome": "Each dopant gives 1 free electron to the host's conduction band, or 6.6×10²⁰ cm⁻³.", "gap_change_eV": -0.13, "conduction_edge": {"shift_eV": -0.189, "weight_kept_percent": 91, "on_the_dopant_percent": 4.3, "split_between": [{"shift_eV": -0.189, "weight_percent": 91}, {"shift_eV": 0.861, "weight_percent": 7}]}, "valence_edge": {"shift_eV": -0.059, "weight_kept_percent": 96, "on_the_dopant_percent": 0.2}, "free_electrons": {"with_the_dopant": {"fermi_level_above_the_conduction_edge_eV": 1.308, "fermi_level_above_the_valence_edge_eV": 1.832, "absorption_edge's_rise_eV": 1.275, "optical_mass_in_electron_masses": 0.283, "unscreened_plasma_energy_eV": 1.79}, "undoped_in_a_uniform_background": {"gap_change_eV": -0.023, "fermi_level_above_the_conduction_edge_eV": 1.288, "absorption_edge's_rise_eV": 1.362, "optical_mass_in_electron_masses": 0.261, "unscreened_plasma_energy_eV": 1.86}, "undoped_with_rigid_bands": {"fermi_level_above_the_conduction_edge_eV": 1.285, "absorption_edge's_rise_eV": 1.382, "optical_mass_in_electron_masses": 0.263, "unscreened_plasma_energy_eV": 1.86, "states_at_the_fermi_level_per_eV_cm3": 3.5e+21}}, "band_at_the_fermi_surface": {"slope_over_the_undoped_band's": 0.93, "at_each_pair_of_k_points": [0.9, 0.9, 0.9, 0.99], "with_only_the_seven_nearest_put_down_to_the_array": 0.91, "with_the_array's_own_slowing": 0.81, "weight_kept_percent": 80, "on_the_dopant_percent": 4.4, "mostly_in_its_shell": "s", "on_the_replaced_atom_when_undoped_percent": 2.1}, "scattering_potential_for_electrons_eV_ang3": 250.0, "notes": ["The dopant's effect on the Fermi level's depth is uncertain. Against the uniform background it's +0.02 eV by the sampled k-points, but -0.11 eV by the two cells' own k-meshes, of a depth of 1.31 eV."]}, "LAK, a meta-GGA made for gaps and bonding": {"k_mesh": "6×6×6, through Γ", "spin": "It was run without spin.", "outcome": "Each dopant gives 1 free electron to the host's conduction band, or 6.6×10²⁰ cm⁻³.", "gap_change_eV": -0.136, "conduction_edge": {"shift_eV": -0.188, "weight_kept_percent": 89, "on_the_dopant_percent": 4.4, "split_between": [{"shift_eV": -0.188, "weight_percent": 88}, {"shift_eV": 0.724, "weight_percent": 10}]}, "valence_edge": {"shift_eV": -0.051, "weight_kept_percent": 96, "on_the_dopant_percent": 0.3}, "free_electrons": {"with_the_dopant": {"fermi_level_above_the_conduction_edge_eV": 1.263, "fermi_level_above_the_valence_edge_eV": 1.714, "absorption_edge's_rise_eV": 1.211, "optical_mass_in_electron_masses": 0.281, "unscreened_plasma_energy_eV": 1.8}, "undoped_in_a_uniform_background": {"gap_change_eV": -0.008, "fermi_level_above_the_conduction_edge_eV": 1.213, "absorption_edge's_rise_eV": 1.289, "optical_mass_in_electron_masses": 0.251, "unscreened_plasma_energy_eV": 1.9}, "undoped_with_rigid_bands": {"fermi_level_above_the_conduction_edge_eV": 1.214, "absorption_edge's_rise_eV": 1.299, "optical_mass_in_electron_masses": 0.252, "unscreened_plasma_energy_eV": 1.9, "states_at_the_fermi_level_per_eV_cm3": 3.6e+21}}, "band_at_the_fermi_surface": {"slope_over_the_undoped_band's": 0.9, "at_each_pair_of_k_points": [0.9, 0.89, 0.9], "with_only_the_seven_nearest_put_down_to_the_array": 0.87, "with_the_array's_own_slowing": 0.76, "weight_kept_percent": 78, "on_the_dopant_percent": 3.7, "mostly_in_its_shell": "s", "on_the_replaced_atom_when_undoped_percent": 2.4}, "notes": ["At some of the sampled k-points the unfolded band isn't well defined, and the values rest on the others.", "The dopant's effect on the Fermi level's depth is uncertain. Against the uniform background it's +0.05 eV by the sampled k-points, but -0.11 eV by the two cells' own k-meshes, of a depth of 1.26 eV."]}}, "run_times": ["PBEsol relaxation of a doped cell in VASP, 6 runs (64 atoms): 215 to 490 s each on 8 vCPUs (AMD EPYC, Intel Xeon).", "r²SCAN relaxation of a doped cell in VASP, 3 runs (64 atoms): 662 to 2,974 s each on 32 vCPUs (AMD EPYC, Intel Xeon).", "r²SCAN relaxation of a doped cell in VASP (54 atoms): 790 s on 16 vCPUs (AMD EPYC).", "r²SCAN bands of the doped cell in VASP (54 atoms): 814 s on 32 vCPUs (AMD EPYC).", "r²SCAN stress of the doped cell in VASP (54 atoms): 1,401 s on 32 vCPUs (AMD EPYC).", "r²SCAN stress of the undoped cell in VASP (54 atoms): 1,851 s on 32 vCPUs (AMD EPYC).", "r²SCAN bands of the undoped cell in VASP (54 atoms): 921 s on 32 vCPUs (Intel Xeon).", "r²SCAN bands of the undoped cell with carriers in a uniform background in VASP (54 atoms): 1,957 s on 32 vCPUs (AMD EPYC).", "TASK bands of the doped cell in VASP (54 atoms): 918 s on 32 vCPUs (AMD EPYC).", "TASK bands of the undoped cell in VASP (54 atoms): 1,271 s on 32 vCPUs (AMD EPYC).", "TASK bands of the undoped cell with carriers in a uniform background in VASP (54 atoms): 1,565 s on 32 vCPUs (AMD EPYC).", "LAK bands of the doped cell in VASP (54 atoms): 1,076 s on 32 vCPUs (AMD EPYC).", "LAK bands of the undoped cell in VASP (54 atoms): 1,525 s on 32 vCPUs (AMD EPYC).", "LAK bands of the undoped cell with carriers in a uniform background in VASP (54 atoms): 1,530 s on 32 vCPUs (Intel Xeon).", "HSE06 bands of the doped cell in VASP (54 atoms): 6,701 s on 32 vCPUs (Intel Xeon).", "HSE06 bands of the undoped cell in VASP (54 atoms): 6,918 s on 32 vCPUs (Intel Xeon).", "HSE06 bands of the undoped cell with carriers in a uniform background in VASP (54 atoms): 10,082 s on 32 vCPUs (AMD EPYC)."]}